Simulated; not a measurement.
{"formula": "Hf3FeAl3Si2", "space_group": "P-62m", "property": "magnetic ground state among collinear orders", "method": {"name": "r²SCAN", "program": "dft", "known_error": "On metals of V to Ni other than oxides and halides in our tests, it told rightly whether a magnet has a net moment or is an antiferromagnet in 82 of 96, made strong magnets' net moments 14% too large on average, and gave moments to 13 of 22 that have no magnetic order. Its competing phases and elements may have used any of our builds. Put on one zero, their energies agreed within 0.13 meV per atom in nine of ten, but about one magnetic run in fifty ended in another state."}, "notes": ["The moments are spins alone, and a site's is that within a sphere whose radius is about 0.4 of its atom's shortest bond.", "The values with spin–orbit coupling rest on a further run, with no atom moved and the spins started along c. All the others leave it out.", "r²SCAN puts the magnetic metals Cr, Fe and Co too low in energy beside many of their compounds, so one that has been made can seem unstable, most of all where that element is among its competing phases.", "Plain r²SCAN's moments in the antiferromagnetic metals that we tested were about right where the measured ones are large, but 1 to 2 μB too high where those are about 2 μB or less. Plain r²SCAN also gives moments, small or large, to many metals that have no magnetic order."], "caution": "Some of these results are doubtful; see the notes after them.", "structure": {"cell": {"a": 6.542, "c": 3.896}, "sites": [["Hf", "3f", 0.4014, 0, 0], ["Fe", "1a", 0, 0, 0], ["Al", "3g", 0.7635, 0, 0.5], ["Si", "2d", "1/3", "2/3", 0.5]], "relaxed_in": "r²SCAN", "starting_structure": "a calculated one from the Alexandria database"}, "values": {"magnetic_order": "antiferromagnetic", "kind_of_order_is_decided_in_this_method": true, "net_moment_μB_per_formula_unit": 0.0, "site_moments_μB": {"Hf": [0.04, -0.04], "Fe": [0.99, -0.99]}, "with_spin_orbit": {"sizes_of_spin_moments_μB": {"Fe": 1.01}}, "without_it_on_the_same_k_points": {"sizes_of_spin_moments_μB": {"Fe": 1.03}}, "list_of_orders": [{"order": "the ground state's order (spins opposed in half of the Fe–Fe pairs at 3.90 Å and none at 6.54 Å)", "energy_meV_per_magnetic_atom": -1.6}, {"order": "parallel spins", "energy_meV_per_magnetic_atom": 0}, {"order": "spins opposed in none of the Fe–Fe pairs at 3.90 Å and 2/3 at 6.54 Å", "energy_meV_per_magnetic_atom": 7.0}, {"order": "spins opposed in all of the Fe–Fe pairs at 3.90 Å and 2/3 at 6.54 Å", "energy_meV_per_magnetic_atom": 17.2}]}, "ground_state": {"method": "r²SCAN", "program": "dft", "energy_above_hull_meV_per_atom": 60}, "notes_on_the_results": {"notes": ["By their coarse meshes of k-points, the list's energies can be several meV off.", "Spins are opposed in half of the Fe–Fe pairs at 3.90 Å. The spins form (001) layers 3.9 Å apart, two up and two down.", "This is the lowest state found from ten collinear starts. The list's distances and energies, per Fe, are from rougher runs with fewer k-points, on the structure relaxed from parallel spins. With the two compared states relaxed and with the full k-points, this state lies 4.7 meV per Fe below parallel spins. The list leaves out further states, from +23 up.", "By our own fit to the orders' energies, the couplings compete. So a non-collinear order, which this search leaves out, may be lower."]}}